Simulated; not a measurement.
{"formula": "Cs2PbI3Cl", "space_group": "Immm", "property": "orbital make-up of the electronic states", "method": {"name": "r²SCAN+rVV10, with Löwdin's projections of the states", "program": "our DFT code", "known_error": "In our tests on 61 crystals, our DFT code and VASP agreed within 0.05 eV on a centre and 1 point on a share nine times in ten, but another choice of orbitals often changes a share by 10 to 60% of itself, and typically moves a centre by 0.1 eV, or by 0.3 for an early metal's d and 0.7 for a metal's p."}, "notes": ["Our DFT code projects the states on free atoms' orbitals, made orthogonal by Löwdin's method, and our own script averages over energy, so counts and shares are approximate.", "A shell's centre is the mean energy of the middle 80% of its filled states, over all its element's atoms, and its marks are the means around their 10% and 90% points. Its count includes its share of the bonds, so a formally empty shell has one too.", "Energies are from the valence-band top, and states are counted down to −17 eV. A shell may have gaps between its marks, so its centre is a mean and needn't be a level. Weight in a distant band can pull a mark far out, and the centre too.", "The shares of the highest filled and the lowest empty state are means over any states that are degenerate with them. Those within 0.3 eV can differ, since a flatter band nearby can outweigh that state.", "The rest of the states lies in shells that aren't named, such as most elements' outer s, or in no orbital, as between the atoms. Most metals' empty p shells aren't projected on, so their neighbours' counts and shares take in part of that weight.", "The empty d shell of Cs isn't projected on, so the other atoms' shares take in part of that weight.", "These states are calculated without spin–orbit coupling, which would split Cs 5p, I 5p and Pb 6p.", "The remaining notes are on the crystal's structure and ground state.", "Without spin–orbit coupling, the gap in r²SCAN+rVV10 of a halide of Tl or Pb is typically about 10% too narrow.", "With spin–orbit coupling a gap in r²SCAN+rVV10 is usually too narrow, so it needn't be nearer the real one than the gap without."], "values": {"filled_shells": {"Cs 5p": {"electrons_per_atom": 6.0, "centre_eV": -7.96, "lower_mark_eV": -8.0, "upper_mark_eV": -7.9}, "Pb 6s": {"electrons_per_atom": 2.0, "centre_eV": -6.9, "lower_mark_eV": -9.4, "upper_mark_eV": -1.0}, "Pb 6p": {"electrons_per_atom": 1.5, "centre_eV": null, "lower_mark_eV": null, "upper_mark_eV": -1.8}, "I 5p": {"electrons_per_atom": 5.5, "centre_eV": -1.51, "lower_mark_eV": -2.8, "upper_mark_eV": -0.9}, "Cl 3p": {"electrons_per_atom": 5.6, "centre_eV": -2.64, "lower_mark_eV": -4.1, "upper_mark_eV": -1.7}}, "shares_within_0.3_eV_of_the_valence_band_top_percent": {"I 5p": 56, "Pb 6s": 24, "Cl 3p": 14, "Pb 6p": 3, "the rest": 2}, "shares_within_0.3_eV_of_the_conduction_band_bottom_percent": {"Pb 6p": 79, "I 5p": 4, "Cl 3p": 1, "the rest": 16}, "shares_of_the_highest_filled_state_percent": {"I 5p": 53, "Pb 6s": 27, "Cl 3p": 18, "the rest": 2}, "shares_of_the_lowest_empty_state_percent": {"Pb 6p": 80, "I 5p": 3, "the rest": 17}}, "structure": {"cell": {"a": 5.626, "b": 6.191, "c": 19.344}, "sites": [["Cs", "4i", 0, 0, 0.3616], ["Pb", "2a", 0, 0, 0], ["I", "2d", 0.5, 0, 0.5], ["I", "4i", 0, 0, 0.1662], ["Cl", "2b", 0, 0.5, 0.5]], "relaxed_in": "r²SCAN+rVV10", "starting_structure": "a calculated one from the Alexandria database"}, "ground_state": {"method": "r²SCAN+rVV10", "program": "our DFT code", "energy_above_hull_meV_per_atom": 40, "magnetic_order": "none"}, "notes_on_the_results": {"notes": ["Part of Pb 6p lies far down, among the s bands, which pull its lower mark down to −12.9 eV, and can pull its centre too, which comes out at −4.32 eV, so neither is given as a value.", "The highest energy at which Cs 5p holds most of the states is −7.86 eV, with no empty range between that and the next filled states."]}, "run_times": {"this_property": ["Our DFT code, r²SCAN+rVV10 single point with density of states (7 atoms, 5×5×5 k-mesh, 10×10×10 k-mesh for the density of states): 33 s on 16 vCPUs (Intel Xeon)."]}}